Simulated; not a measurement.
{"formula": "CrPd4Pt", "space_group": "Pmmm", "property": "orbital make-up of the electronic states", "method": {"name": "r²SCAN, with Löwdin's projections of the states", "program": "our DFT code", "known_error": "In our tests on 61 crystals, our DFT code and VASP agreed within 0.05 eV on a centre and 1 point on a share nine times in ten, but another choice of orbitals often changes a share by 10 to 60% of itself, and typically moves a centre by 0.1 eV, or by 0.3 for an early metal's d and 0.7 for a metal's p."}, "notes": ["Our DFT code projects the states on free atoms' orbitals, made orthogonal by Löwdin's method, and our own script averages over energy, so counts and shares are approximate.", "A shell's centre is the mean energy of the middle 80% of its filled states, over all its element's atoms, and its marks are the means around their 10% and 90% points. Its count includes its share of the bonds, so a formally empty shell has one too.", "Energies are from the Fermi level, and states are counted down to −12 eV, or −17 for Cr 3d. A shell may have gaps between its marks, so its centre is a mean and needn't be a level. Weight in a distant band can pull a mark far out, and the centre too.", "Densities of states are of both spins, and are converged to about 5%, except beside narrow peaks and in dips. Those at the Fermi level are averaged over about 0.1 eV, so beside a steep edge they take in its tail.", "The rest of the states lies in shells that aren't named, such as most elements' outer s, or in no orbital, as between the atoms. Most metals' empty p shells aren't projected on, so their neighbours' counts and shares take in part of that weight.", "These states are calculated without spin–orbit coupling, which would split Pt 5d.", "The remaining notes are on the crystal's structure and ground state.", "r²SCAN puts the magnetic metals Cr, Fe and Co too low in energy beside many of their compounds, so one that has been made can seem unstable, most of all where that element is among its competing phases.", "r²SCAN can give a metal moments that are too large, or that the real one lacks, and can choose the wrong order."], "structure": {"cell": {"a": 2.768, "b": 3.876, "c": 8.277}, "sites": [["Cr", "1a", 0, 0, 0], ["Pd", "2q", 0, 0, 0.3301], ["Pd", "2t", 0.5, 0.5, 0.1618], ["Pt", "1h", 0.5, 0.5, 0.5]], "relaxed_in": "r²SCAN", "starting_structure": "a calculated one from the Alexandria database"}, "values": {"filled_shells": {"Cr 3d": {"electrons_per_atom": 4.8, "centre_eV": -1.86, "lower_mark_eV": -4.3, "upper_mark_eV": -0.3}, "Pd 4d": {"electrons_per_atom": 9.3, "centre_eV": -2.82, "lower_mark_eV": -4.9, "upper_mark_eV": -0.7}, "Pt 5d": {"electrons_per_atom": 9.0, "centre_eV": -3.01, "lower_mark_eV": -5.3, "upper_mark_eV": -0.5}}, "states_at_the_fermi_level_per_eV_per_atom": 1.45, "mean_states_per_eV_per_atom_in_ranges_from_the_fermi_level": {"−1.5 to 0 eV": 1.51, "−0.3 to 0 eV": 1.66, "0 to 0.3 eV": 0.97, "0 to 1.5 eV": 0.49}, "shares_at_the_fermi_level_percent": {"Pd 4d": 55, "Pt 5d": 23, "Cr 3d": 17, "the rest": 5}, "states_at_the_fermi_level_per_eV_per_atom_of_its_element": {"Cr 3d": 1.46, "Pd 4d": 1.19, "Pt 5d": 1.99}}, "ground_state": {"method": "r²SCAN", "program": "our DFT code", "energy_above_hull_meV_per_atom": 58, "magnetic_order": "antiferromagnetic"}, "notes_on_the_results": {"notes": ["Within 1.5 eV of the Fermi level the density of states, per eV and atom and averaged over about 0.1 eV, is highest (1.79) at the lower end of that range. Within 1.5 eV of the Fermi level it is lowest (0.24) at the upper end of that range."]}, "run_times": {"this_property": ["Our DFT code, r²SCAN single point with density of states (12 atoms, 441 k-points, 2,873-point k-mesh for the density of states, spin-polarised): 1.9 min on 16 vCPUs (AMD EPYC)."]}}